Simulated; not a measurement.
{"formula": "Ru5Si3", "space_group": "Pbam", "property": "pair of antisites", "of": {"defect": "Ru and Si on each other's sites", "charge": 0}, "method": {"name": "r²SCAN supercell, relaxed in a fixed cell", "program": "dft", "known_error": "It wasn't checked against measurement; in seven tests a larger cell changed it by up to 0.34 eV, and may change it by more where the two atoms aren't neighbours or leave their sites."}, "notes": ["Two nearby atoms of unlike elements, from among Ru and Si, were exchanged in a supercell of 64 atoms that repeats every 9.6 Å, and all atoms were relaxed in the fixed cell.", "An element's sites are numbered in the order in which the structure lists them."], "caution": "The crystal's structure or ground state is in some doubt; see the notes after the results.", "structure": {"cell": {"a": 5.234, "b": 9.784, "c": 4.018}, "sites": [["Ru", "2a", 0, 0, 0], ["Ru", "4g", 0.1579, 0.2731, 0], ["Ru", "4h", 0.1654, 0.6094, 0.5], ["Si", "2c", 0, 0.5, 0], ["Si", "4h", 0.1302, 0.8636, 0.5]], "relaxed_in": "r²SCAN", "starting_structure": "a calculated one from the Materials Project"}, "values": {"energy_to_exchange_two_nearby_atoms_eV": 1.01}, "ground_state": {"method": "r²SCAN", "program": "dft", "energy_above_hull_meV_per_atom": 38, "magnetic_order": "none"}, "notes_on_the_results": {"notes": ["The cheapest pair is Ru2–Si2 (2.46 Å), whose exchange takes 1.01 eV.", "The mean distance to the atoms that were nearest to each site goes from 2.43 to 2.67 Å with Si on Ru2's site (2 Si and 1 Ru, which end at 2.50 to 2.89 Å) and from 2.50 to 2.56 Å with Ru on Si2's site (6 Ru and 1 Si, which end at 2.49 to 2.67 Å). The only distance that shortens by 0.4 Å or more, to under 3.6 Å, is Ru–Ru, from 3.80 to 3.11 Å.", "A learned potential (PET-OMat) gave DFT its first guesses, and found no other low minimum by pushing the atoms around this pair, leaving aside any in which it goes back. Also relaxed: Ru2–Si1 (2.37 Å), 0.31 eV higher; Ru3–Si2 (2.45 Å), 0.44 eV higher; Ru3–Si2 (2.49 Å), 0.50 eV higher; Ru3–Si2 (2.63 Å), 0.79 eV higher; Ru3–Si2 (2.81 Å), 1.07 eV higher. That comparison is only on the relaxation's coarser k-points. Further pairs were relaxed only with that potential, which puts Ru1–Si2 (2.51 Å), Ru3–Si1 (2.44 Å) and Ru1–Si1 (2.62 Å) higher, though it can misrank them.", "The remaining notes are on the crystal's structure and ground state.", "Learned potentials relaxed some other structures of this formula and put them higher, and DFT didn't calculate them, so one may still be lower."]}, "run_times": {"this_property": ["The learned potential PET-OMat, relaxations of a supercell with an antisite pair (64 atoms, 9 defect positions): 29 s on 16 vCPUs (AMD EPYC).", "r²SCAN relaxation in a fixed cell, 7 runs (64 atoms, 3×3×3 k-mesh): from 62 s (5 steps) to 1.9 min (6 steps) on 16 vCPUs (AMD EPYC), summing to 8.8 min.", "r²SCAN single point, 14 runs: from 15 s (16 atoms, 720 k-points) to 5.4 min (64 atoms, 180 k-points) on 16 vCPUs (AMD EPYC), summing to 27 min.", "r²SCAN single point (16 atoms, 108 k-points): 9 s on 4 vCPUs (AMD EPYC).", "Together these used 9.7 vCPU-hours.", "Its runs, timed or not, include those on the perfect crystal."]}}